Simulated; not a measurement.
{"formula": "Ge5Se6", "space_group": "C2/m", "property": "surface energy and work function", "of": {"face": "(1 3 1)", "terminations": ["Ge3Se3 (out of Ge5Se6), with Ge5Se6 at 2.71 Å beneath it as cut", "Ge2Se3 (out of Ge5Se6), with Ge5Se6 at 2.70 Å beneath it as cut"]}, "method": {"name": "r²SCAN on a slab", "program": "dft", "known_error": "In our r²SCAN tests, work functions were 0.2 eV too low on average and up to 0.7 (37 faces of 16 crystals), and five elements' mean surface energies within 21% of measurement; compounds' are untested."}, "notes": ["The surface stress is rough: in our test on one face of a metal, it went from 0.8 to 1.9 N/m with the mesh and the thickness.", "The cut shares one plane's atoms unevenly between the two sides, and a face that ends in a whole plane can have very different values.", "The cut breaks 16.5 Ge–Se (2.73 to 2.91 Å) bonds per nm², for the two new faces together.", "The slab's two sides differ, so its energy and stress are their means, and any pair of numbers is in the order of the terminations.", "The slab is bare and stoichiometric. A learned potential (PET-OMat) chose its cut and starting positions, from which r²SCAN relaxed it, with its middle held. A reconstruction may have been missed, and no other thickness was tried."], "caution": "Some of these results are doubtful; see the notes after them.", "structure": {"cell": {"a": 6.703, "b": 11.729, "c": 6.752, "beta": 109.16}, "sites": [["Ge", "2a", 0, 0, 0], ["Ge", "4g", 0, 0.3206, 0], ["Ge", "4h", 0, 0.1548, 0.5], ["Se", "4i", 0.2404, 0, 0.7431], ["Se", "8j", 0.2434, 0.1685, 0.2447]], "relaxed_in": "r²SCAN", "starting_structure": "a calculated one from the Alexandria database", "slab": {"atoms": 44, "thickness_A": 11.0, "surface_cell": {"a": 8.74, "b": 10.96, "gamma": 108.6}}}, "values": {"mean_surface_energy_J_per_m2": 0.099, "work_function_eV": [4.82, 4.64], "mean_tensile_surface_stress_averaged_over_directions_N_per_m": -0.5, "outer_atoms_move_out_from_slab_middle_A": [{"Ge": {"least": -0.17, "greatest": -0.03}, "Se": {"least": -0.2, "greatest": -0.04}}, {"Ge": {"least": 0.31, "greatest": 1.05}, "Se": {"least": 0.25, "greatest": 1.55}}]}, "ground_state": {"method": "r²SCAN", "program": "dft", "energy_above_hull_meV_per_atom": 113, "magnetic_order": "none"}, "notes_on_the_results": {"notes": ["Relaxing moves Ge atoms by up to 2.3 Å, so the values are of a face that has rearranged, and may no longer end as it was cut.", "The surface energy is so low that long-range dispersion forces, which r²SCAN lacks, may add much to it.", "The atoms of so soft a crystal can stay where the learned potential left them, with forces under the limit, so the outer atoms' moves are unsure.", "Another cut of this face gives 0.2 J/m²."]}, "run_times": {"this_property": ["The learned potential PET-OMat, first guess at the structure, which DFT may not use (11 atoms): 8 s on 4 vCPUs (AMD EPYC).", "The learned potential PET-OMat, screening and relaxations of candidate slabs, 3 runs (at most 112 atoms): from 55 s (1 face) to 7.7 min (17 faces) on 16 vCPUs (AMD EPYC), summing to 9.9 min.", "r²SCAN relaxation in a fixed cell, 4 runs (44 atoms, cell with vacuum): from 91 s (20 k-points, 8 steps) to 6.7 min (20 k-points, 16 steps) on 16 vCPUs (AMD EPYC), summing to 12 min.", "r²SCAN single point, 2 runs: 2.7 min (44 atoms, 35 k-points, cell with vacuum) and 3.8 min (11 atoms, 840 k-points) on 4 vCPUs.", "r²SCAN single point, 4 runs: from 75 s to 2.4 min (both of those: 44 atoms, 35 k-points, cell with vacuum) on 16 vCPUs (AMD EPYC), summing to 6.4 min.", "r²SCAN single point (11 atoms, 840 k-points): 4 s on one H100 GPU.", "Together these used 7.9 vCPU-hours and 4 s of an H100.", "These runs were for 4 cuts of its faces together."]}}